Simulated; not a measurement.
{"formula": "Pd2BiTe", "space_group": "Pbcm", "property": "plasma frequency and Fermi velocity", "method": {"name": "r²SCAN", "program": "The DFT code and BoltzTraP2 26.3.1", "known_error": "In our tests on 28 metals, its plasma frequencies missed the measured ones by 13% in the median and were mostly too high, most of all in the magnets Fe and FeSn, at 1.7 and 2.6 times the measured."}, "notes": ["BoltzTraP2 interpolated the bands from 1824 irreducible k-points. The sums over the Fermi surface are at 300 K, without spin–orbit coupling. The plasma frequency is Drude's, unscreened. All electrons are taken to have one mean free path λ, which isn't calculated. Correlations that make electrons heavier are left out."], "values": {"plasma_frequency_eV": 4.11, "rms_fermi_velocity_1e5_m_per_s": 5.79, "resistivity_times_mean_free_path_1e-16_ohm_m2": 18.5, "lowest_plasma_frequency_eV": 3.81, "highest_plasma_frequency_eV": 4.26, "resistivity_times_mean_free_path_along_best_axis_1e-16_ohm_m2": 16.9, "resistivity_times_mean_free_path_along_worst_axis_1e-16_ohm_m2": 21.3}, "structure": {"cell": {"a": 8.463, "b": 7.329, "c": 5.72}, "sites": [["Pd", "4c", 0.1164, 0.25, 0], ["Pd", "4c", 0.6369, 0.25, 0], ["Bi", "4d", 0.3794, 0.0916, 0.25], ["Te", "4d", 0.129, 0.5709, 0.25]], "relaxed_in": "r²SCAN", "starting_structure": "a calculated one from the Alexandria database"}, "ground_state": {"method": "r²SCAN", "program": "dft", "energy_above_hull_meV_per_atom": 9, "magnetic_order": "none"}, "notes_on_the_results": {"notes": ["The plasma frequency is 4.26 eV along c, 4.24 along b and 3.81 along a, with a root mean square of 4.11. On their own k-mesh, these sums have 0.43 states per eV and atom at the Fermi level.", "The resistivity times λ is 16.9 × 10⁻¹⁶ Ω m² along c, 17.9 along b and 21.3 along a, with a harmonic mean of 18.5.", "The remaining notes are on the crystal's structure and ground state.", "The crystal lies 9 meV per atom above another structure of this formula, one built by analogy with a form of Pd₂SbTe, in space group P-6m2."]}, "run_times": {"this_property": ["r²SCAN single point with band energies, 11 runs (16 atoms, 120 k-points): from 18 s (bands at 50 k-points) to 96 s (bands at 320 k-points) on 16 vCPUs (Intel Xeon), summing to 12 min.", "BoltzTraP2, band interpolation and Boltzmann transport, 5 runs (16 atoms, 9 bands): from 3 s (50 irreducible k-points) to 16 s (1,824 irreducible k-points) on 4 vCPUs (AMD EPYC), summing to 31 s.", "Together these used 3.2 vCPU-hours."]}}